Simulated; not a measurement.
{"formula": "SrHf(AsO4)2", "space_group": "P-3", "property": "elastic stiffness", "method": {"name": "r²SCAN, from the stresses under strains of about 1% with the atoms relaxed, at 0 K", "program": "dft", "known_error": "In our tests of r²SCAN on semiconductors and insulators without moments, the bulk modulus was typically 6% from the measured one (167 crystals), and the shear modulus 4%, mostly too high (57)."}, "notes": ["The constants are the independent ones, in Voigt's notation, with x along a and y in the plane of a and b.", "The first three moduli are a polycrystal's, as Hill's means of Reuss's and Voigt's bounds, and they give the sound speeds and the Debye temperature. The hydrostatic bulk modulus is a single crystal's, in the limit of zero pressure. The minimum conductivity is Cahill's estimate of what vibrations alone would carry in the same solid fully disordered, at high temperature, and isn't the crystal's.", "An elastically stable crystal can still have unstable vibrations.", "The values leave out spin–orbit coupling.", "The remaining notes are on the crystal's structure and ground state.", "The gap in r²SCAN is typically 20 to 30% too narrow, by our tests."], "caution": "Some of these results are doubtful; see the notes after them.", "structure": {"cell": {"a": 5.425, "c": 7.068}, "sites": [["Sr", "1a", 0, 0, 0], ["Hf", "1b", 0, 0, 0.5], ["As", "2d", "1/3", "2/3", 0.2293], ["O", "2d", "1/3", "2/3", 0.9962], ["O", "6g", 0.1313, 0.3327, 0.314]], "relaxed_in": "r²SCAN", "starting_structure": "a calculated one from the Alexandria database"}, "values": {"bulk_modulus_GPa": 38.2, "shear_modulus_GPa": 29.8, "young_modulus_GPa": 70.9, "poisson_ratio": 0.19, "elastically_stable": true, "elastic_constants_GPa": {"C11": 71.9, "C12": -5.0, "C13": 43.1, "C33": 98.7, "C44": 43.0, "C14": 15.8, "C15": -0.1}, "density_g_per_cm3": 5.01, "hydrostatic_bulk_modulus_GPa": 31.5, "bulk_modulus_bounds_GPa": [31.5, 45.0], "shear_modulus_bounds_GPa": [23.9, 35.6], "universal_anisotropy_index": 2.9, "bulk_over_shear_modulus": 1.29, "young_moduli_along_x_y_z_GPa": [40.4, 40.4, 43.2], "linear_compressibilities_along_x_y_z_per_TPa": [19.3, 19.3, -6.68], "longitudinal_sound_speed_km_per_s": 3.94, "transverse_sound_speed_km_per_s": 2.44, "mean_sound_speed_km_per_s": 2.69, "debye_temperature_K": 324, "minimum_lattice_thermal_conductivity_W_per_m_K": 0.81}, "ground_state": {"method": "r²SCAN", "program": "dft", "energy_above_hull_meV_per_atom": 40, "magnetic_order": "none"}, "notes_on_the_results": {"notes": ["The crystal is so anisotropic that its polycrystal's moduli are only a rough guide."]}, "run_times": {"this_property": ["r²SCAN relaxation in a fixed cell for the elastic constants, 5 runs (12 atoms, 108 k-points): from 5 s (2 steps) to 23 s (6 steps) on 16 vCPUs, summing to 77 s."]}}